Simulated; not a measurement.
{"material": "amorphous B₀.₈Ta₀.₂O₁.₇ on Ga₂AsP", "family": "amorphous insulators on silicon, germanium and other cubic channels", "design": {"channel": "Ga2AsP", "host": "B", "guest": "Ta", "share": 0.2, "nitrogen": 0}, "what": "one cell of amorphous B₀.₈Ta₀.₂O₁.₇", "formula": "Ta9B35O75", "method": "Quenched from the melt with the learned potential PET-MAD, which also gave the vibrations, and relaxed with its cell in r²SCAN (our DFT code). The gap with vibrations is from one snapshot, so its difference from the gap at rest is noisy. A gap is at Γ. It passes over one filled level for every 20 anions, and up to as many empty ones that are spread over fewer than ten atoms. The optical permittivity is from r²SCAN in VASP.", "check_against_measurements": {"summary": "This method failed its check, against internal photoemission from one group on 12 channels and photoemission from seven groups on silicon. Between channels, a change in the insulator's conduction edge over the channel's valence edge was 0.68 eV off (root mean square), where 0.5 was allowed and predicting no change gives 0.70. A change of insulator was 0.69 eV off for electrons, against 0.64, and 0.87 for holes, against 0.92. Without silica, both were about twice as far off as predicting no change. Against internal photoemission, the conduction edges of insulators other than silica lay 0.5 eV too low on silicon, on average, and 0.5 eV too high on germanium. Barriers for holes were 0.7 eV too high on average, and Al₂O₃'s and HfO₂'s on silicon 0.9 to 2.3 eV too high. Nine of the alloy channels weren't compared, SiGe among them. The channel's gap, which the barrier for electrons subtracts, is unchecked, as are the density, the permittivity and the bonds.", "properties": {}}, "caveats": ["By our own rule, a cell is partly crystallised if its cations' strongest Bragg peak is over half a perfect crystal's. Glassy ones have 0.15 to 0.4 of it, and some lie between.", "The hybrid's gaps of these glasses can miss those of real films by about 2 eV either way. Silica's is 9.9 eV against a measured 8.9 (Afanas'ev and Stesmans, 2000)."], "quench_ps": 14.4, "partly_crystallised": false, "density_g_cm3": 3.072, "optical_permittivity_zz": 2.531, "gap_ev": {"r2scan": 4.777, "hse06": 5.934, "dielectric_dependent_pbe0": 8.145, "dielectric_dependent_pbe0_with_vibrations": 7.771}, "cations": {"B": {"anions_around": 3.029, "median_bond_angstrom": 1.367}, "Ta": {"anions_around": 5.667, "median_bond_angstrom": 1.951}}, "largest_force_left_ev_angstrom": 0.072, "structure_from_learned_potential": {"lattice_angstrom": [[12.086, 0.0, 0.0], [0.0, 12.086, 0.0], [0.0, 0.0, 12.086]], "sites_fractional": [["O", 0.6043, 0.7817, 0.2705], ["O", 0.2894, 0.3429, 0.9012], ["O", 0.2051, 0.7587, 0.6404], ["O", 0.4719, 0.4036, 0.9393], ["B", 0.1406, 0.0138, 0.7641], ["B", 0.4256, 0.6972, 0.7853], ["B", 0.0975, 0.2044, 0.8077], ["B", 0.1012, 0.3999, 0.2355], ["O", 0.3195, 0.4824, 0.0347], ["O", 0.339, 0.5589, 0.2405], ["O", 0.2028, 0.1005, 0.1688], ["B", 0.6232, 0.0393, 0.2025], ["Ta", 0.1428, 0.8336, 0.2896], ["O", 0.1712, 0.6381, 0.9888], ["B", 0.9204, 0.0992, 0.0252], ["B", 0.2951, 0.27, 0.8164], ["B", 0.3853, 0.549, 0.3419], ["O", 0.6255, 0.8893, 0.6513], ["O", 0.3337, 0.179, 0.5497], ["B", 0.3856, 0.8698, 0.2175], ["O", 0.1171, 0.3622, 0.5294], ["B", 0.035, 0.2591, 0.1065], ["O", 0.4889, 0.0308, 0.657], ["B", 0.7333, 0.3375, 0.4359], ["O", 0.3166, 0.6754, 0.7807], ["O", 0.1895, 0.2481, 0.3892], ["B", 0.0009, 0.1685, 0.526], ["O", 0.7999, 0.8857, 0.5055], ["O", 0.8239, 0.1459, 0.2848], ["O", 0.994, 0.8781, 0.5146], ["O", 0.6136, 0.5295, 0.9015], ["O", 0.2711, 0.9834, 0.5623], ["O", 0.8862, 0.1722, 0.9521], ["B", 0.9335, 0.2816, 0.9324], ["O", 0.745, 0.6913, 0.4229], ["O", 0.6958, 0.288, 0.3411], ["O", 0.0358, 0.5322, 0.8948], ["O", 0.5821, 0.4749, 0.0879], ["O", 0.3185, 0.5129, 0.4278], ["B", 0.2761, 0.0425, 0.2341], ["B", 0.5073, 0.6131, 0.6103], ["B", 0.5446, 0.9418, 0.7038], ["O", 0.7121, 0.449, 0.446], ["Ta", 0.946, 0.45, 0.788], ["O", 0.8671, 0.3803, 0.662], ["O", 0.2068, 0.7259, 0.1949], ["O", 0.499, 0.6804, 0.7014], ["O", 0.8578, 0.5747, 0.7643], ["B", 0.1459, 0.4362, 0.6105], ["O", 0.0694, 0.9566, 0.1648], ["B", 0.3331, 0.5109, 0.5403], ["B", 0.6856, 0.6106, 0.9369], ["Ta", 0.6916, 0.7839, 0.5513], ["O", 0.2556, 0.0186, 0.7772], ["O", 0.1033, 0.4195, 0.3453], ["O", 0.9015, 0.9973, 0.3849], ["O", 0.5702, 0.8765, 0.9834], ["O", 0.8833, 0.0017, 0.0575], ["B", 0.8622, 0.2925, 0.5978], ["B", 0.6605, 0.5502, 0.1232], ["O", 0.4335, 0.5326, 0.5873], ["Ta", 0.2313, 0.5815, 0.1223], ["O", 0.0251, 0.2815, 0.8443], ["B", 0.1016, 0.0597, 0.1429], ["O", 0.0765, 0.456, 0.6937], ["O", 0.5455, 0.0078, 0.1263], ["O", 0.1177, 0.4875, 0.1653], ["O", 0.2842, 0.928, 0.2115], ["O", 0.8628, 0.3656, 0.8913], ["B", 0.2143, 0.7049, 0.7407], ["O", 0.4341, 0.8469, 0.1192], ["O", 0.9854, 0.3213, 0.0342], ["O", 0.3878, 0.2162, 0.778], ["B", 0.5301, 0.8181, 0.3521], ["B", 0.7209, 0.1932, 0.2858], ["O", 0.508, 0.9149, 0.8065], ["O", 0.0859, 0.2938, 0.1986], ["B", 0.5559, 0.4686, 0.9775], ["O", 0.6376, 0.1486, 0.2231], ["O", 0.4954, 0.5731, 0.3585], ["O", 0.4693, 0.7391, 0.883], ["O", 0.7669, 0.7179, 0.6715], ["O", 0.4231, 0.8456, 0.3194], ["B", 0.7836, 0.6584, 0.7653], ["B", 0.3614, 0.4099, 0.9596], ["O", 0.56, 0.8248, 0.4569], ["Ta", 0.1475, 0.8774, 0.5548], ["B", 0.6898, 0.8496, 0.2385], ["B", 0.1387, 0.3435, 0.4214], ["B", 0.1094, 0.6157, 0.8952], ["O", 0.7089, 0.62, 0.0478], ["O", 0.1992, 0.2364, 0.7622], ["O", 0.6806, 0.9618, 0.2614], ["Ta", 0.352, 0.0958, 0.6801], ["B", 0.5191, 0.909, 0.0767], ["O", 0.2487, 0.4857, 0.6101], ["O", 0.6881, 0.5547, 0.2327], ["B", 0.9006, 0.9202, 0.4691], ["O", 0.0963, 0.9383, 0.6964], ["O", 0.7277, 0.6825, 0.8613], ["O", 0.1, 0.1193, 0.5428], ["O", 0.9617, 0.1813, 0.4181], ["O", 0.1232, 0.6786, 0.7997], ["B", 0.8944, 0.1084, 0.3655], ["Ta", 0.9205, 0.8632, 0.1365], ["O", 0.9959, 0.798, 0.2684], ["O", 0.077, 0.0933, 0.8163], ["O", 0.7839, 0.2767, 0.5148], ["Ta", 0.2316, 0.1085, 0.4482], ["O", 0.9401, 0.2079, 0.6111], ["O", 0.1552, 0.9741, 0.3861], ["B", 0.5191, 0.839, 0.8892], ["Ta", 0.6513, 0.5768, 0.3834], ["O", 0.3301, 0.0883, 0.3187], ["O", 0.0268, 0.1373, 0.0919], ["O", 0.599, 0.63, 0.5467], ["O", 0.9578, 0.7762, 0.0308], ["O", 0.7772, 0.8122, 0.1822], ["O", 0.173, 0.7719, 0.4268]]}, "structure_after_r2scan": {"lattice_angstrom": [[12.325, -0.179, -0.011], [-0.179, 11.798, 0.043], [-0.011, 0.043, 11.921]], "sites_fractional": [["O", 0.6041, 0.7934, 0.2526], ["O", 0.2846, 0.3622, 0.8988], ["O", 0.2004, 0.7697, 0.6445], ["O", 0.471, 0.4029, 0.9327], ["B", 0.1442, 0.0246, 0.7714], ["B", 0.4095, 0.6864, 0.7903], ["B", 0.0932, 0.2132, 0.8179], ["B", 0.1022, 0.4, 0.2296], ["O", 0.3373, 0.505, 0.0277], ["O", 0.3287, 0.5468, 0.2503], ["O", 0.1995, 0.107, 0.1618], ["B", 0.6461, 0.043, 0.1803], ["Ta", 0.1488, 0.8347, 0.2919], ["O", 0.1672, 0.6409, 0.9914], ["B", 0.9208, 0.0882, 0.0219], ["B", 0.2848, 0.2879, 0.812], ["B", 0.377, 0.5341, 0.3511], ["O", 0.6152, 0.8883, 0.6498], ["O", 0.3451, 0.1911, 0.5456], ["B", 0.3862, 0.8815, 0.2104], ["O", 0.1024, 0.378, 0.5271], ["B", 0.0229, 0.2558, 0.1105], ["O", 0.4933, 0.0404, 0.6695], ["B", 0.7361, 0.327, 0.4378], ["O", 0.3016, 0.6726, 0.7829], ["O", 0.1959, 0.2679, 0.3948], ["B", 0.0111, 0.1674, 0.5249], ["O", 0.8014, 0.8839, 0.5094], ["O", 0.8443, 0.1573, 0.274], ["O", 0.9935, 0.8868, 0.5159], ["O", 0.6229, 0.5226, 0.902], ["O", 0.274, 0.9956, 0.5648], ["O", 0.8796, 0.163, 0.9526], ["B", 0.9224, 0.2788, 0.9381], ["O", 0.7321, 0.684, 0.4245], ["O", 0.7077, 0.2848, 0.3351], ["O", 0.023, 0.5381, 0.9018], ["O", 0.5788, 0.4641, 0.0887], ["O", 0.3129, 0.4961, 0.4405], ["B", 0.2747, 0.0538, 0.2281], ["B", 0.4991, 0.6002, 0.6177], ["B", 0.5378, 0.9393, 0.7065], ["O", 0.7001, 0.4339, 0.4606], ["Ta", 0.9416, 0.4498, 0.7901], ["O", 0.8707, 0.3705, 0.662], ["O", 0.2185, 0.7289, 0.1988], ["O", 0.4816, 0.6691, 0.7064], ["O", 0.8546, 0.5735, 0.758], ["B", 0.1419, 0.4338, 0.6193], ["O", 0.0724, 0.9523, 0.1632], ["B", 0.333, 0.4884, 0.5537], ["B", 0.6938, 0.6047, 0.9434], ["Ta", 0.6862, 0.7847, 0.5506], ["O", 0.2569, 0.034, 0.7809], ["O", 0.1022, 0.4309, 0.3383], ["O", 0.8964, 0.0008, 0.3835], ["O", 0.5707, 0.8654, 0.9773], ["O", 0.8898, 0.9841, 0.051], ["B", 0.8685, 0.2814, 0.596], ["B", 0.6567, 0.5393, 0.1296], ["O", 0.4355, 0.5073, 0.5951], ["Ta", 0.2391, 0.585, 0.1197], ["O", 0.0185, 0.2858, 0.8549], ["B", 0.1011, 0.0593, 0.1381], ["O", 0.0745, 0.4607, 0.7017], ["O", 0.561, 0.0094, 0.1143], ["O", 0.1286, 0.4784, 0.1492], ["O", 0.2864, 0.9374, 0.2098], ["O", 0.8542, 0.3614, 0.8915], ["B", 0.204, 0.7111, 0.7442], ["O", 0.4286, 0.8618, 0.1082], ["O", 0.9647, 0.3191, 0.0455], ["O", 0.3745, 0.2366, 0.7695], ["B", 0.5354, 0.8265, 0.3382], ["B", 0.7414, 0.1981, 0.2702], ["O", 0.4921, 0.8972, 0.8021], ["O", 0.0772, 0.2895, 0.2021], ["B", 0.5583, 0.4621, 0.9754], ["O", 0.6664, 0.1555, 0.1955], ["O", 0.4862, 0.5581, 0.3653], ["O", 0.4561, 0.7226, 0.8912], ["O", 0.7575, 0.7182, 0.6741], ["O", 0.4295, 0.8557, 0.3107], ["B", 0.7831, 0.6575, 0.7673], ["B", 0.3652, 0.423, 0.9539], ["O", 0.5673, 0.83, 0.4445], ["Ta", 0.1447, 0.8908, 0.5564], ["B", 0.7006, 0.8489, 0.2265], ["B", 0.1365, 0.3601, 0.4211], ["B", 0.0995, 0.622, 0.9006], ["O", 0.7113, 0.6115, 0.0571], ["O", 0.1869, 0.2534, 0.7648], ["O", 0.706, 0.9657, 0.2364], ["Ta", 0.3575, 0.1034, 0.6792], ["B", 0.5235, 0.9102, 0.0683], ["O", 0.2517, 0.4627, 0.6274], ["O", 0.6764, 0.5417, 0.2424], ["B", 0.8997, 0.9236, 0.471], ["O", 0.0989, 0.949, 0.7011], ["O", 0.7391, 0.6809, 0.8702], ["O", 0.11, 0.1229, 0.5437], ["O", 0.9773, 0.1827, 0.4147], ["O", 0.113, 0.6882, 0.8041], ["B", 0.9047, 0.1143, 0.3606], ["Ta", 0.9287, 0.8475, 0.1369], ["O", 0.0054, 0.7893, 0.2722], ["O", 0.0808, 0.0979, 0.8317], ["O", 0.7935, 0.263, 0.51], ["Ta", 0.2396, 0.1246, 0.4457], ["O", 0.9464, 0.1982, 0.6102], ["O", 0.161, 0.9812, 0.3863], ["B", 0.5095, 0.8242, 0.8895], ["Ta", 0.6391, 0.562, 0.3943], ["O", 0.3284, 0.1068, 0.3109], ["O", 0.024, 0.1331, 0.0867], ["O", 0.5872, 0.6282, 0.5528], ["O", 0.9655, 0.7565, 0.0333], ["O", 0.7872, 0.7963, 0.1868], ["O", 0.1726, 0.7762, 0.4332]]}, "run_times": ["r²SCAN and HSE06 on the channel's crystal in our DFT code (8 atoms): 49 s on 16 vCPUs (AMD EPYC).", "melt, quench and vibrations of the glass with PET-MAD, 6 runs (119 atoms): 3,123 to 4,122 s each on 4 vCPUs (AMD EPYC).", "r²SCAN relaxation of the glass in our DFT code, 6 runs (119 atoms): 272 to 992 s each on 16 vCPUs (AMD EPYC, Intel Xeon).", "levels of the glass in our DFT code, once with HSE06 and twice with dielectric-dependent PBE0, 6 runs (119 atoms): 239 to 774 s each on 16 vCPUs (AMD EPYC, Intel Xeon).", "melt and quench of the insulator on the channel with PET-MAD, 10 runs (246 atoms): 1,328 to 1,884 s each on 16 vCPUs (AMD EPYC).", "r²SCAN relaxation of the stack in our DFT code, 10 runs (246 atoms): 226 to 815 s each on 16 vCPUs (AMD EPYC, Intel Xeon)."]}